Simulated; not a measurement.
{"formula": "SrCa2Se3", "space_group": "P-3m1", "property": "point defect", "of": {"defect": "interstitial Sr"}, "method": {"name": "HSE06 supercell at one k-point, with the atoms held where r²SCAN+rVV10 left them after a search in PBEsol, and corrected for its size", "program": "VASP 6.6.1, with our DFT code for the band gap and the permittivities, and pydefect 0.10.1 for the correction"}, "notes": ["Charges from +2 to 0 were calculated, in a supercell of 54 atoms whose images lie 12.8 Å apart. There, at one mean-value k-point, away from Γ, VASP relaxed six defect structures with PBEsol, and then, with r²SCAN+rVV10, the best at each charge that the defect held. A relaxation stops, often at its first step in the second functional, once it is predicted to gain under 4 meV more in the first or 8 meV in the second, and that gain is counted. One that runs out of steps may have up to 50 meV left. The size correction (after Kumagai and Oba) uses a static permittivity of 10.6 to 10.7 by axis.", "Only its likeliest places were calculated, so a lower one may have been missed. Only the nearest neighbours are listed, so longer bonds may be left out.", "The remaining notes are on the crystal's structure and ground state.", "The gap in r²SCAN+rVV10 is typically 20 to 30% too narrow, by our tests."], "caution": "Some of these results are doubtful; see the notes after them.", "structure": {"cell": {"a": 4.255, "c": 10.437}, "sites": [["Sr", "1a", 0, 0, 0], ["Ca", "2d", "1/3", "2/3", 0.3388], ["Se", "1b", 0, 0, 0.5], ["Se", "2d", "1/3", "2/3", 0.8217]], "relaxed_in": "r²SCAN+rVV10", "starting_structure": "a calculated one from the Open Quantum Materials Database"}, "values": {"host_band_gap_eV": 2.97, "stable_charges": [2, 1, 0], "further_charges_may_be_stable": true, "transition_levels": [{"charges": "+2/+1", "above_valence_band_eV": null, "below_conduction_band_eV": null}, {"charges": "+1/0", "above_valence_band_eV": null, "below_conduction_band_eV": null}]}, "ground_state": {"method": "r²SCAN+rVV10", "program": "our DFT code", "energy_above_hull_meV_per_atom": 9, "magnetic_order": "none"}, "notes_on_the_results": {"notes": ["VASP then ran HSE06 on two of the defect's structures and on the perfect cell, with the atoms held. Those are the states that were stable in r²SCAN or might become so, and the hybrid hasn't tested any other charge. The valence-band top is the perfect cell's highest level, moved by r²SCAN's step from its k-point to the true top, and the gap of 3.0 eV is HSE06's by our DFT code.", "A carrier is widely spread in the hybrid. In so small a cell its exchange with itself and the size correction then make its level too deep, so that isn't settled.", "As the Fermi level rises through the gap, the defect's charge goes from +2 to +1, then 0. (+2/+1) isn't settled, and came out 2.60 eV above the valence-band top and 0.37 eV below the conduction-band bottom. (+1/0) isn't settled: at a charge of 0, a further electron may well be held like the one before it, but this method can't show by how much. It isn't known whether the defect can turn negative.", "Counting from the valence-band top, the study from r²SCAN+rVV10's energies, in the same gap, has (+2/+1) shallow, about 0.19 eV from the conduction-band bottom by a hydrogen-like model; (+1/0) shallow, about 0.047 eV from the conduction-band bottom by a hydrogen-like model.", "At a charge of +2, it has 4 Se at 2.75 Å, 1 Sr at 3.08 Å and 3 Ca at 3.08 Å. At a charge of +1, with one unpaired electron, it has 4 Se at 2.75 Å, 1 Sr at 3.09 Å and 3 Ca at 3.10 Å.", "At a charge of +1 a carrier has a wide orbital, which in so small a cell gains up to 0.09 eV too much by exchange with itself, so it may be bound that much less.", "HSE06 often makes so wide a gap too narrow, by a few tenths of an eV or, in the widest, by over 2 eV, so levels may lie further from one edge or both than is given, and one just inside the true gap may be missed."], "on_the_method": {"known_error": "This sort of defect wasn't checked systematically, but donors' levels deeper than 0.1 eV were 0.3 eV from measured ones on average, and anion vacancies' 0.5 eV."}}, "run_times": {"this_property": ["Our DFT code, r²SCAN single point, 2 runs (6 atoms): 6 s (81 k-points) and 8 s (243 k-points) on 4 vCPUs (AMD EPYC).", "Our DFT code, r²SCAN single point with band energies, 2 runs (6 atoms, 81 k-points): 7 s (bands at 11 k-points) and 13 s (bands at 58 k-points) on 4 vCPUs (AMD EPYC).", "Our DFT code, HSE06 single point with band energies (6 atoms, 81 k-points, bands at 1 k-point): 24 s on 16 vCPUs (AMD EPYC).", "Our DFT code, r²SCAN single point with band energies (6 atoms, 144 k-points, bands at 4 k-points): 8 s on 4 vCPUs (Intel Xeon).", "Our DFT code, r²SCAN DFPT Γ-point phonons, permittivity and Born charges with their ground state (6 atoms, 81 k-points, further k-points of its own for the field's response): 14 s on 16 vCPUs (AMD EPYC).", "pydefect, finite-size charge corrections, 7 runs: 1 to 3 s each on 4 vCPUs, summing to 16 s.", "Its runs, timed or not, include those on the perfect crystal, and the semilocal search for the defect's structures."]}}